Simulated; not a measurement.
{"material": "amorphous SiO₂/largely crystalline HfO₂ with an oxide layer of 75% Ti and 25% Lu", "family": "dipole layers between amorphous silica and largely crystalline hafnia", "design": {"dopant": "Ti", "codopant": "Lu", "share": 25}, "added_cations_1e14_per_cm2": {"Lu": 1.81, "Ti": 5.44}, "method": "Learned potentials made this structure. NEP89 quenched the two films, and PET-MAD relaxed them, and then, with every mass set to 25 u, melted the middle of the stack at 5000 K, held it at 3200 K for 4.5 ps, cooled it to 1400 K in 9 ps and then to 100 K, and relaxed it. r²SCAN at 500 eV (PAW, Γ point, dipole correction) then relaxed it for up to 12 steps, towards 0.12 eV/Å. Atoms tagged 0 stayed where the potentials put them, and those tagged 2 moved as one body. The undoped stacks' and crystalline oxides' values were calculated beforehand in the DFT code, with the same PAW files. A threshold shift is the vacuum step of a blank, which is the same stack with a layer of HfO₂, less this stack's.", "check_against_measurements": "This method missed its check: for six elements, differences between mean shifts were 0.32 V off, where 0.25 was allowed and predicting no change gives 0.44. That supports a large change's direction, and not its size. The other quantities are unchecked. No measured shift was compared for Lu. Measured with Ti alone, in other stacks: about +0.25 V for 1 nm of its oxide (Maeng et al., Applied Physics Letters 96, 082905, 2010).", "limits": "There is no silicon channel, gate metal or fixed charge, and the layer was put at the interface by hand. The potentials have no explicit long-range electrostatics. PET-MAD's energies favour large dipoles more than r²SCAN's do, so it probably exaggerates differences between layers. The slab's free faces can set its gap. The melt's height is fixed by an assumed volume for each oxide, which the added thickness mostly repeats.", "note": "This is one small glass. Its step scatters from glass to glass by 0.6 to 1.2 V, depending on the layer, so only the mean of many is a prediction. A state's shares are as the DFT code divides it among the atoms, and another division would give other shares.", "zero_of_the_shifts": "The blank only adds HfO₂ to HfO₂, which should shift nothing, yet its vacuum step lies 0.26 ± 0.05 V from that of the stack with no layer, for an unknown cause. So the zero of these shifts is unsure by about that much, and those from the blank were mostly more negative than the measured ones. This layer's mean shift is negative from the blank and positive from the stack with no layer, so the calculation doesn't show which way it moves a threshold.", "threshold_shift_of_all_cells_V": {"mean": -0.099, "standard_error": 0.064, "cells": 126, "mean_from_the_stack_with_no_layer": 0.167}, "r2SCAN": {"vacuum_step_hafnia_less_silica_eV": -0.905, "slab_gap_eV": 2.553, "highest_filled_state_shares": {"Si": 0.0, "O": 0.95, "Hf": 0.05, "Ti": 0.0, "Lu": 0.0}, "lowest_empty_state_shares": {"Si": 0.01, "O": 0.19, "Hf": 0.01, "Ti": 0.79, "Lu": 0.01}, "threshold_shift_V": -0.603, "largest_force_left_eV_per_angstrom": 0.095, "dopants": {"Lu": {"effective_coordination_number": 5.69, "oxygen_bond_angstrom": 2.224, "share_of_its_oxygens_on_Si": 0.15, "share_of_its_oxygens_on_Hf": 0.69}, "Ti": {"effective_coordination_number": 4.04, "oxygen_bond_angstrom": 1.866, "share_of_its_oxygens_on_Si": 0.48, "share_of_its_oxygens_on_Hf": 0.43}}, "Si_O_Si_bridges": 40, "oxygens_on_one_Si": 16, "O_O_bonds": 0}, "structure_from_the_learned_potentials": {"cell_angstrom": [10.5, 10.5, 29.0], "elements": "Si O O O O O O Si O Si O O Si O Si Si O O O O O O O Si O Si Si Si O Si O O Si O Si O O O Si Si O O O O O O Si Si O O O O O O Si Si O O O O O Si Si O O O O Si O Si O Si O Hf Hf O Hf Hf Hf O O Hf Hf O O Hf Hf O Hf O O O O O O O Hf O Hf Hf O O O Hf O O O O O O Hf O O Hf O O O Hf O O O Hf O O O Hf O Hf O O O O O O O Hf Hf O Hf Hf O O O O O O Ti Ti O Lu O O Ti O O O O O Ti O Ti Lu O O O O Ti", "tags": "00010101010100010110011010101001110000010110100111100011001011001011111012222121222122121121212221111221221122111111122222211221112121211221211111111111111111111111111", "positions_angstrom": [[4.192, 7.309, 6.318], [10.113, 2.678, 6.994], [5.676, 0.878, 5.196], [3.158, 2.327, 15.932], [7.445, 2.252, 6.702], [6.252, 1.211, 15.878], [2.158, 2.069, 6.473], [5.082, 8.396, 11.978], [2.629, 6.923, 6.091], [1.172, 1.344, 12.3], [1.363, 6.406, 8.419], [10.235, 6.068, 10.616], [7.486, 5.762, 8.653], [6.693, 7.176, 8.54], [5.198, 10.013, 6.015], [8.871, 0.237, 9.749], [8.448, 8.192, 6.452], [7.764, 5.325, 10.185], [5.453, 8.576, 17.09], [10.499, 6.681, 6.051], [5.989, 3.708, 5.328], [3.778, 3.373, 9.992], [9.754, 8.777, 12.14], [3.377, 1.341, 7.268], [9.761, 8.177, 15.6], [1.363, 6.176, 6.791], [8.315, 7.871, 16.241], [5.959, 2.256, 6.079], [5.144, 6.889, 12.573], [1.162, 3.162, 7.154], [6.44, 9.789, 7.037], [9.095, 4.499, 12.378], [1.175, 6.524, 10.03], [10.426, 10.317, 10.097], [8.837, 1.728, 7.299], [5.156, 6.067, 5.959], [8.263, 9.516, 8.855], [6.666, 4.734, 7.699], [5.213, 7.354, 9.156], [8.006, 3.821, 13.358], [4.788, 8.552, 5.412], [7.616, 2.334, 12.864], [4.788, 5.877, 9.778], [4.737, 2.256, 7.179], [8.141, 0.478, 11.154], [1.644, 3.34, 8.71], [6.424, 5.077, 6.105], [8.576, 1.054, 12.612], [3.776, 9.122, 12.625], [2.227, 1.775, 13.472], [10.123, 1.635, 12.575], [8.926, 6.031, 7.969], [8.643, 1.626, 8.907], [3.774, 10.405, 6.685], [2.224, 2.887, 14.688], [8.824, 5.765, 11.366], [4.245, 7.67, 7.916], [7.83, 5.786, 5.604], [5.053, 8.424, 10.35], [1.404, 4.589, 6.468], [8.449, 3.561, 14.926], [0.455, 9.251, 11.228], [8.938, 6.659, 6.459], [8.978, 0.225, 6.687], [6.467, 9.084, 12.472], [2.813, 1.052, 8.766], [1.341, 8.082, 10.542], [2.525, 2.404, 9.66], [1.69, 2.032, 10.968], [3.809, 4.886, 10.615], [8.172, 6.914, 12.292], [8.029, 9.513, 7.244], [5.907, 0.24, 18.741], [9.601, 1.574, 23.377], [4.353, 9.407, 22.276], [0.854, 7.968, 23.8], [6.102, 1.572, 23.378], [2.578, 2.421, 19.881], [9.601, 6.823, 23.376], [4.256, 4.269, 20.183], [2.603, 8.291, 21.984], [7.851, 9.41, 22.279], [2.602, 6.82, 23.373], [2.872, 5.634, 16.977], [0.849, 5.528, 23.743], [0.852, 4.157, 22.274], [9.751, 0.029, 19.607], [7.847, 5.53, 23.749], [1.293, 5.467, 18.37], [0.964, 4.151, 20.132], [7.853, 2.722, 23.803], [7.697, 4.002, 20.061], [6.102, 3.043, 21.988], [10.235, 2.724, 17.634], [7.853, 7.972, 23.804], [4.351, 7.969, 23.802], [7.85, 4.16, 22.277], [7.894, 3.637, 17.316], [9.625, 3.212, 19.584], [6.587, 8.859, 18.932], [6.808, 6.894, 19.493], [2.602, 3.04, 21.982], [4.35, 2.719, 23.802], [4.145, 4.086, 17.16], [7.847, 0.281, 23.752], [9.59, 0.321, 21.792], [4.365, 1.742, 20.348], [8.367, 1.56, 19.539], [0.854, 2.719, 23.801], [2.597, 0.316, 21.791], [1.353, 1.576, 17.059], [5.464, 5.364, 18.101], [2.831, 6.453, 19.383], [2.481, 8.422, 19.265], [0.874, 9.336, 20.145], [4.277, 4.551, 12.132], [8.059, 6.33, 16.667], [0.852, 9.407, 22.275], [9.601, 8.295, 21.988], [6.097, 0.32, 21.792], [0.849, 0.278, 23.744], [4.352, 4.158, 22.275], [2.598, 5.566, 21.79], [4.512, 8.381, 19.873], [2.339, 3.503, 18.13], [6.102, 6.82, 23.376], [6.096, 5.569, 21.79], [4.855, 6.159, 19.874], [2.689, 4.361, 14.246], [1.653, 0.126, 15.526], [4.352, 0.278, 23.747], [9.677, 5.061, 18.522], [6.103, 8.294, 21.988], [0.918, 7.481, 18.015], [9.59, 5.57, 21.791], [6.168, 1.986, 19.725], [7.621, 5.4, 18.387], [9.602, 3.045, 21.988], [2.602, 1.571, 23.375], [0.886, 8.965, 16.545], [4.352, 5.527, 23.746], [1.414, 10.203, 12.269], [5.314, 3.989, 15.5], [0.577, 1.65, 19.849], [0.405, 5.302, 16.272], [0.092, 10.465, 17.662], [5.026, 5.348, 13.549], [8.106, 8.616, 13.104], [8.051, 8.799, 17.536], [4.515, 0.34, 17.064], [2.793, 9.115, 17.468], [6.711, 4.776, 13.41], [5.325, 8.198, 15.392], [4.402, 6.653, 14.993], [2.343, 5.603, 10.685], [1.89, 8.231, 14.686], [8.442, 10.389, 13.696], [2.815, 1.044, 18.321], [9.698, 3.966, 16.364], [8.063, 9.454, 20.146], [6.666, 2.849, 16.079], [2.126, 6.132, 15.169], [7.234, 8.143, 14.958], [4.264, 9.713, 15.066], [0.727, 2.844, 15.38], [5.483, 2.671, 17.879], [2.694, 9.701, 14.038]]}, "structure_after_r2SCAN": {"cell_angstrom": [10.5, 10.5, 29.0], "elements": "Si O O O O O O Si O Si O O Si O Si Si O O O O O O O Si O Si Si Si O Si O O Si O Si O O O Si Si O O O O O O Si Si O O O O O O Si Si O O O O O Si Si O O O O Si O Si O Si O Hf Hf O Hf Hf Hf O O Hf Hf O O Hf Hf O Hf O O O O O O O Hf O Hf Hf O O O Hf O O O O O O Hf O O Hf O O O Hf O O O Hf O O O Hf O Hf O O O O O O O Hf Hf O Hf Hf O O O O O O Ti Ti O Lu O O Ti O O O O O Ti O Ti Lu O O O O Ti", "tags": "00010101010100010110011010101001110000010110100111100011001011001011111012222121222122121121212221111221221122111111122222211221112121211221211111111111111111111111111", "positions_angstrom": [[4.192, 7.309, 6.318], [10.113, 2.678, 6.994], [5.676, 0.878, 5.196], [3.287, 2.243, 15.852], [7.445, 2.252, 6.702], [6.359, 1.136, 15.798], [2.158, 2.069, 6.473], [5.153, 8.395, 11.945], [2.629, 6.923, 6.091], [1.228, 1.306, 12.272], [1.363, 6.406, 8.419], [10.271, 6.06, 10.591], [7.486, 5.762, 8.653], [6.693, 7.176, 8.54], [5.198, 10.013, 6.015], [8.899, 0.232, 9.733], [8.448, 8.192, 6.452], [7.783, 5.308, 10.175], [5.54, 8.493, 17.0], [10.499, 6.681, 6.051], [5.989, 3.708, 5.328], [3.79, 3.371, 9.969], [9.803, 8.781, 12.078], [3.377, 1.341, 7.268], [9.843, 8.117, 15.484], [1.363, 6.176, 6.791], [8.405, 7.795, 16.137], [5.959, 2.256, 6.079], [5.249, 6.889, 12.527], [1.162, 3.162, 7.154], [6.44, 9.789, 7.037], [9.187, 4.461, 12.32], [1.21, 6.514, 10.025], [10.464, 10.312, 10.028], [8.837, 1.728, 7.299], [5.156, 6.067, 5.959], [8.263, 9.516, 8.855], [6.666, 4.734, 7.699], [5.213, 7.354, 9.156], [8.1, 3.789, 13.305], [4.788, 8.552, 5.412], [7.68, 2.302, 12.846], [4.794, 5.879, 9.762], [4.737, 2.256, 7.179], [8.206, 0.455, 11.155], [1.644, 3.34, 8.71], [6.424, 5.077, 6.105], [8.64, 1.017, 12.616], [3.836, 9.1, 12.571], [2.322, 1.698, 13.416], [10.188, 1.59, 12.598], [8.926, 6.031, 7.969], [8.643, 1.626, 8.907], [3.774, 10.405, 6.685], [2.338, 2.808, 14.631], [8.868, 5.737, 11.334], [4.245, 7.67, 7.916], [7.83, 5.786, 5.604], [5.089, 8.445, 10.323], [1.404, 4.589, 6.468], [8.549, 3.542, 14.863], [0.5, 9.25, 11.164], [8.938, 6.659, 6.459], [8.978, 0.225, 6.687], [6.533, 9.092, 12.435], [2.813, 1.052, 8.766], [1.39, 8.071, 10.506], [2.533, 2.406, 9.653], [1.684, 2.059, 10.954], [3.836, 4.877, 10.601], [8.244, 6.892, 12.267], [8.029, 9.513, 7.244], [5.993, 0.188, 18.635], [9.711, 1.536, 23.247], [4.463, 9.37, 22.146], [0.964, 7.931, 23.671], [6.212, 1.534, 23.248], [2.686, 2.374, 19.769], [9.711, 6.786, 23.246], [4.353, 4.214, 20.043], [2.713, 8.253, 21.854], [7.961, 9.372, 22.149], [2.712, 6.782, 23.243], [2.967, 5.585, 16.851], [0.958, 5.49, 23.613], [0.962, 4.119, 22.145], [9.843, -0.024, 19.488], [7.957, 5.492, 23.62], [1.401, 5.418, 18.246], [1.061, 4.113, 20.003], [7.963, 2.685, 23.673], [7.814, 3.985, 19.945], [6.212, 3.005, 21.858], [10.268, 2.63, 17.518], [7.963, 7.934, 23.674], [4.461, 7.931, 23.672], [7.96, 4.122, 22.148], [7.954, 3.577, 17.237], [9.721, 3.159, 19.47], [6.678, 8.809, 18.83], [6.889, 6.841, 19.369], [2.712, 3.002, 21.852], [4.46, 2.682, 23.672], [4.232, 4.024, 17.036], [7.957, 0.243, 23.622], [9.7, 0.283, 21.662], [4.466, 1.699, 20.258], [8.458, 1.515, 19.451], [0.964, 2.681, 23.671], [2.707, 0.278, 21.661], [1.417, 1.515, 16.997], [5.551, 5.306, 17.979], [2.928, 6.401, 19.253], [2.578, 8.376, 19.16], [0.967, 9.294, 20.024], [4.359, 4.545, 12.094], [8.175, 6.246, 16.549], [0.962, 9.369, 22.145], [9.71, 8.257, 21.858], [6.207, 0.282, 21.662], [0.958, 0.24, 23.615], [4.462, 4.12, 22.145], [2.708, 5.528, 21.66], [4.604, 8.337, 19.761], [2.408, 3.446, 17.999], [6.212, 6.783, 23.247], [6.206, 5.531, 21.66], [4.938, 6.109, 19.746], [2.797, 4.274, 14.172], [1.748, 0.073, 15.451], [4.462, 0.24, 23.617], [9.777, 4.964, 18.338], [6.213, 8.256, 21.858], [0.997, 7.436, 17.92], [9.699, 5.532, 21.661], [6.261, 1.924, 19.628], [7.694, 5.347, 18.279], [9.711, 3.007, 21.858], [2.712, 1.533, 23.245], [0.964, 8.896, 16.456], [4.461, 5.489, 23.616], [1.478, 10.178, 12.184], [5.417, 3.931, 15.392], [0.677, 1.601, 19.701], [0.511, 5.258, 16.149], [0.168, 10.402, 17.549], [5.143, 5.33, 13.498], [8.168, 8.596, 13.063], [8.134, 8.723, 17.427], [4.587, 0.314, 16.964], [2.882, 9.064, 17.366], [6.827, 4.768, 13.33], [5.394, 8.153, 15.303], [4.487, 6.586, 14.917], [2.369, 5.593, 10.701], [1.974, 8.186, 14.611], [8.496, 10.353, 13.697], [2.909, 0.99, 18.236], [9.785, 3.939, 16.307], [8.168, 9.393, 20.021], [6.758, 2.78, 15.993], [2.209, 6.065, 15.031], [7.299, 8.07, 14.881], [4.353, 9.678, 14.999], [0.849, 2.783, 15.322], [5.549, 2.609, 17.769], [2.771, 9.672, 13.993]]}, "run_times": ["melt and quench of 2 cells with the learned potential PET-MAD, 64 runs (167 atoms): 2,076 to 5,847 s each on 4 vCPUs (AMD EPYC, Intel Xeon).", "r²SCAN relaxation, 128 runs (167 atoms): 122 to 1,165 s each on 16 vCPUs (AMD EPYC, Intel Xeon).", "HSE06 single point, 4 runs (167 atoms): 754 to 1,381 s each on 16 vCPUs (Intel Xeon)."]}